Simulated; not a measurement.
{"formula": "Nb2V5Mo4", "space_group": "P-1", "property": "Bader charges", "method": {"name": "r²SCAN, with Bader's analysis of the density", "program": "our DFT code", "known_error": "In our tests on over 100 crystals, our DFT code's and VASP's mean charges of an element differed by 0.01 e in the median, and by about 0.3 e at most, in perchlorates, where our DFT code's match a calculation with all the electrons."}, "notes": ["Sites are numbered by element in the order of the structure's list, and are given only where an element's atoms differ by 0.05 e or more.", "A Bader charge is not an oxidation state: in a salt it's usually smaller, and in an alloy it also counts how the atoms share the space.", "Our own script averages the atoms' charges, and gives any maximum of the density on a bond between two like atoms of a non-metal or metalloid to those atoms.", "Electrons between the atoms, as in an electride, count as an atom's unless the density has a maximum there."], "structure": {"cell": {"a": 2.743, "b": 6.641, "c": 9.158, "alpha": 92.29, "beta": 95.2, "gamma": 97.5}, "sites": [["Nb", "2i", 0.0874, 0.8152, 0.4502], ["V", "1a", 0, 0, 0], ["V", "2i", 0.381, 0.2707, 0.8263], ["V", "2i", 0.4446, 0.0868, 0.2597], ["Mo", "2i", 0.1868, 0.6421, 0.9141], ["Mo", "2i", 0.2621, 0.4499, 0.3544]], "relaxed_in": "r²SCAN", "starting_structure": "a calculated one from the Alexandria database"}, "values": {"mean_charges_e": {"Nb": 0.09, "V": 0.35, "Mo": -0.49}, "charges_of_unlike_sites_e": {"V1": 0.34, "V2": 0.39, "V3": 0.32, "Mo1": -0.53, "Mo2": -0.44}, "mean_basin_volumes_Å3": {"Nb": 16.4, "V": 12.4, "Mo": 17.4}}, "ground_state": {"method": "r²SCAN", "program": "our DFT code", "energy_above_hull_meV_per_atom": 72, "magnetic_order": "none"}, "run_times": {"this_property": ["Our DFT code, r²SCAN single point with Bader charges (11 atoms, 576 k-points): 18 s on 16 vCPUs (AMD EPYC)."]}}